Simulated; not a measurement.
{"formula": "Zr3RuCu", "space_group": "Cmcm", "property": "relaxed structure and formation energy", "method": {"name": "r²SCAN", "program": "dft", "known_error": "On alloys and other crystals with few anions or none in our tests, it missed measured formation enthalpies by 0.05 eV per atom and volumes by 1.5% on average. Its competing phases and elements may have used any of our builds. Put on one zero, their energies agreed within 0.13 meV per atom in nine of ten, but about one magnetic run in fifty ended in another state."}, "notes": ["A learned potential took the relaxation's first steps, and DFT finished it. No distortion of lower symmetry was looked for, except any that an order of spins or orbitals brings, so the crystal may be unstable against one.", "The hull is built from a list of measured and predicted phases of these elements, in the same method. Most of those were relaxed by a learned potential and then loosely by DFT, which in a few left the potential's cell as it was.", "In our tests the cohesive energies of 22 transition metals missed by 0.4 eV per atom on average, and a compound carries its elements' errors in proportion.", "The states at the Fermi level are averaged over about 0.1 eV.", "A label such as Zr1 counts that element's sites, in the structure's order.", "The formation energy is relative to ω-Zr (lower in r²SCAN than its usual form), hcp Ru and fcc Cu.", "Our list of phases has no other structure of this formula, so none was compared."], "values": {"formation_energy_eV_per_atom": -0.315, "energy_above_hull_meV_per_atom": 49, "cohesive_energy_eV_per_atom": 5.77, "band_gap_eV": 0.0, "states_at_fermi_level_per_eV_per_atom": 0.82, "unenhanced_sommerfeld_coefficient_mJ_per_K2_per_mol_of_atoms": 1.94, "density_g_per_cm3": 7.87, "volume_Å3_per_atom": 18.51, "magnetic_order": "none", "dimensions_of_bonding": 3, "is_polar": false, "nearest_neighbours_Å": {"Zr–Ru": 2.79, "Zr–Cu": 2.83}, "neighbours": {"Zr1": "2 Cu at 2.84 Å, 2 Ru at 2.86 Å and 9 Zr at 3.13 to 3.28 Å", "Zr2": "4 Ru (2 at 2.79 and 2 at 2.81 Å), 4 Cu at 2.83 Å and 6 Zr (1 at 3.25, 1 at 3.26 and 4 at 3.28 Å)", "Zr3": "2 Cu at 2.83 Å, 2 Ru at 2.87 Å and 9 Zr at 3.13 to 3.28 Å", "Ru": "8 Zr at 2.79 to 2.87 Å and 5 Cu (1 at 3.20 and 4 at 3.28 Å)", "Cu": "8 Zr (6 at 2.83 and 2 at 2.84 Å) and 5 Ru (1 at 3.20 and 4 at 3.28 Å)"}, "lowest_mixture_of_other_formulas": [{"formula": "Zr2Cu", "space_group": "I4/mmm", "share_of_atoms": 0.6, "formation_energy_eV_per_atom": -0.128, "structure_is_from": "the Materials Project"}, {"formula": "ZrRu", "space_group": "Pm-3m", "share_of_atoms": 0.4, "formation_energy_eV_per_atom": -0.72, "structure_is_from": "the Materials Project"}], "energy_above_that_mixture_meV_per_atom": 49}, "structure": {"cell": {"a": 4.623, "b": 17.239, "c": 4.644}, "sites": [["Zr", "4c", 0, 0.0612, 0.25], ["Zr", "4c", 0, 0.2495, 0.25], ["Zr", "4c", 0, 0.4388, 0.25], ["Ru", "4c", 0, 0.6588, 0.25], ["Cu", "4c", 0, 0.8443, 0.25]], "relaxed_in": "r²SCAN", "before_relaxation": {"source": "a calculated one from the Alexandria database", "space_group": "Cmcm", "cell": {"a": 4.653, "b": 17.317, "c": 4.666}, "sites": [["Zr", "4c", 0, 0.0607, 0.25], ["Zr", "4c", 0, 0.2497, 0.25], ["Zr", "4c", 0, 0.4394, 0.25], ["Ru", "4c", 0, 0.6583, 0.25], ["Cu", "4c", 0, 0.8457, 0.25]]}}, "notes_on_the_results": {"notes": ["No lower state came from starting with parallel or opposed spins."]}, "run_times": {"relaxation_and_ground_state": ["The learned potential PET-MAD, first guess at the structure, which DFT may not use (10 atoms): 8 s on 4 vCPUs (AMD EPYC).", "r²SCAN single point, 12 runs (10 atoms): from 13 s (48 k-points, spin-polarised) to 35 s (160 k-points, spin-polarised, light settings) on 4 vCPUs (AMD EPYC), summing to 4.7 min.", "r²SCAN relaxation (10 atoms, 224 k-points, 6 steps): 12 s on 16 vCPUs (AMD EPYC).", "r²SCAN single point with band energies (10 atoms, 280 k-points, bands at 214 k-points): 12 s on 16 vCPUs (AMD EPYC).", "Together these used 26 vCPU-minutes."]}}